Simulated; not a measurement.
{"formula": "C13H20BrNO2", "space_group": "P-1", "property": "electric field gradients and quadrupole couplings", "method": {"name": "r²SCAN+rVV10", "program": "dft", "known_error": "In our tests on 74 crystals, 83 quadrupole couplings of various elements lay typically 10% from the measured ones, and within 25% four times in five, though small ones can be far off."}, "notes": ["The gradients are for atoms at rest. Vzz is the tensor's principal value of largest size. A coupling is the size of eQVzz/h, for the isotope's tabulated quadrupole moment Q (Stone, IAEA, INDC(NDS)-0833, 2021). A site's number counts its element's sites in the structure's order.", "Our tests had no ²H, and no ¹⁴N in a molecule. Where water or a CH₃, NH₃ or NH₄ group turns, a measured coupling is an average, and can be far smaller.", "The remaining notes are on the crystal's structure and ground state.", "In a crystal of molecules, the gap in r²SCAN+rVV10 was typically 35 to 45% narrower than by G₀W₀ in our tests."], "caution": "Some of these results are doubtful; see the notes after them.", "values": {"sites": {"C1": {"Vzz_1e21_V_per_m2": 3.81, "asymmetry": 0.1}, "C2": {"Vzz_1e21_V_per_m2": 4.26, "asymmetry": 0.07}, "C3": {"Vzz_1e21_V_per_m2": 2.07, "asymmetry": 0.63}, "C4": {"Vzz_1e21_V_per_m2": 3.09, "asymmetry": 0.01}, "C5": {"Vzz_1e21_V_per_m2": 3.48, "asymmetry": 0.12}, "C6": {"Vzz_1e21_V_per_m2": 4.64, "asymmetry": 0.23}, "C7": {"Vzz_1e21_V_per_m2": 3.29, "asymmetry": 0.17}, "C8": {"Vzz_1e21_V_per_m2": 4.41, "asymmetry": 0.24}, "C9": {"Vzz_1e21_V_per_m2": 3.64, "asymmetry": 0.06}, "C10": {"Vzz_1e21_V_per_m2": 4.34, "asymmetry": 0.08}, "C11": {"Vzz_1e21_V_per_m2": 3.29, "asymmetry": 0.08}, "C12": {"Vzz_1e21_V_per_m2": 1.01, "asymmetry": 0.59}, "C13": {"Vzz_1e21_V_per_m2": 3.34, "asymmetry": 0.19}, "H1": {"Vzz_1e21_V_per_m2": 2.72, "asymmetry": 0.06, "isotope": "2H", "quadrupole_coupling_size_MHz": 0.188, "highest_NQR_line_MHz": 0.144}, "H2": {"Vzz_1e21_V_per_m2": 2.59, "asymmetry": 0.09, "isotope": "2H", "quadrupole_coupling_size_MHz": 0.179, "highest_NQR_line_MHz": 0.138}, "H3": {"Vzz_1e21_V_per_m2": 2.49, "asymmetry": 0.11, "isotope": "2H", "quadrupole_coupling_size_MHz": 0.172, "highest_NQR_line_MHz": 0.134}, "H4": {"Vzz_1e21_V_per_m2": 2.58, "asymmetry": 0.1, "isotope": "2H", "quadrupole_coupling_size_MHz": 0.178, "highest_NQR_line_MHz": 0.138}, "H5": {"Vzz_1e21_V_per_m2": 2.58, "asymmetry": 0.09, "isotope": "2H", "quadrupole_coupling_size_MHz": 0.178, "highest_NQR_line_MHz": 0.138}, "H6": {"Vzz_1e21_V_per_m2": 2.64, "asymmetry": 0.09, "isotope": "2H", "quadrupole_coupling_size_MHz": 0.182, "highest_NQR_line_MHz": 0.141}, "H7": {"Vzz_1e21_V_per_m2": 2.53, "asymmetry": 0.09, "isotope": "2H", "quadrupole_coupling_size_MHz": 0.175, "highest_NQR_line_MHz": 0.135}, "H8": {"Vzz_1e21_V_per_m2": 2.65, "asymmetry": 0.09, "isotope": "2H", "quadrupole_coupling_size_MHz": 0.183, "highest_NQR_line_MHz": 0.141}, "H9": {"Vzz_1e21_V_per_m2": 2.86, "asymmetry": 0.04, "isotope": "2H", "quadrupole_coupling_size_MHz": 0.198, "highest_NQR_line_MHz": 0.15}, "H10": {"Vzz_1e21_V_per_m2": 2.85, "asymmetry": 0.08, "isotope": "2H", "quadrupole_coupling_size_MHz": 0.197, "highest_NQR_line_MHz": 0.152}, "H11": {"Vzz_1e21_V_per_m2": 2.68, "asymmetry": 0.06, "isotope": "2H", "quadrupole_coupling_size_MHz": 0.186, "highest_NQR_line_MHz": 0.142}, "H12": {"Vzz_1e21_V_per_m2": 2.7, "asymmetry": 0.09, "isotope": "2H", "quadrupole_coupling_size_MHz": 0.187, "highest_NQR_line_MHz": 0.144}, "H13": {"Vzz_1e21_V_per_m2": 2.76, "asymmetry": 0.05, "isotope": "2H", "quadrupole_coupling_size_MHz": 0.191, "highest_NQR_line_MHz": 0.146}, "H14": {"Vzz_1e21_V_per_m2": 2.62, "asymmetry": 0.05, "isotope": "2H", "quadrupole_coupling_size_MHz": 0.181, "highest_NQR_line_MHz": 0.138}, "H15": {"Vzz_1e21_V_per_m2": 2.61, "asymmetry": 0.07, "isotope": "2H", "quadrupole_coupling_size_MHz": 0.18, "highest_NQR_line_MHz": 0.138}, "H16": {"Vzz_1e21_V_per_m2": 2.76, "asymmetry": 0.06, "isotope": "2H", "quadrupole_coupling_size_MHz": 0.191, "highest_NQR_line_MHz": 0.146}, "H17": {"Vzz_1e21_V_per_m2": 3.56, "asymmetry": 0.14, "isotope": "2H", "quadrupole_coupling_size_MHz": 0.246, "highest_NQR_line_MHz": 0.194}, "H18": {"Vzz_1e21_V_per_m2": 2.82, "asymmetry": 0.07, "isotope": "2H", "quadrupole_coupling_size_MHz": 0.195, "highest_NQR_line_MHz": 0.149}, "H19": {"Vzz_1e21_V_per_m2": 2.7, "asymmetry": 0.07, "isotope": "2H", "quadrupole_coupling_size_MHz": 0.187, "highest_NQR_line_MHz": 0.143}, "H20": {"Vzz_1e21_V_per_m2": 2.64, "asymmetry": 0.04, "isotope": "2H", "quadrupole_coupling_size_MHz": 0.183, "highest_NQR_line_MHz": 0.139}, "O1": {"Vzz_1e21_V_per_m2": -17.8, "asymmetry": 0.24, "isotope": "17O", "quadrupole_coupling_size_MHz": 11.0, "highest_NQR_line_MHz": 3.26}, "O2": {"Vzz_1e21_V_per_m2": -16.6, "asymmetry": 0.91, "isotope": "17O", "quadrupole_coupling_size_MHz": 10.3, "highest_NQR_line_MHz": 2.76}, "N": {"Vzz_1e21_V_per_m2": 0.58, "asymmetry": 0.3, "isotope": "14N", "quadrupole_coupling_size_MHz": 0.285, "highest_NQR_line_MHz": 0.235}, "Br": {"Vzz_1e21_V_per_m2": 3.82, "asymmetry": 0.77, "Vzz_axis": "towards a neighbouring H", "isotope": "79Br", "quadrupole_coupling_size_MHz": 28.5, "highest_NQR_line_MHz": 15.6}}}, "structure": {"cell": {"a": 7.396, "b": 6.877, "c": 13.819, "alpha": 88.44, "beta": 80.31, "gamma": 74.57}, "sites": [["C", "2i", 0.0187, 0.2183, 0.2554], ["C", "2i", 0.0233, 0.2153, 0.081], ["C", "2i", 0.0369, 0.2428, 0.4368], ["C", "2i", 0.0554, 0.2516, 0.6092], ["C", "2i", 0.0514, 0.7397, 0.4649], ["C", "2i", 0.0841, 0.7451, 0.639], ["C", "2i", 0.2336, 0.2185, 0.4137], ["C", "2i", 0.2208, 0.909, 0.8113], ["C", "2i", 0.2508, 0.2281, 0.5857], ["C", "2i", 0.2327, 0.5414, 0.817], ["C", "2i", 0.3394, 0.2135, 0.488], ["C", "2i", 0.3778, 0.8647, 0.8729], ["C", "2i", 0.452, 0.0482, 0.879], ["H", "2i", 0.0148, 0.7335, 0.3147], ["H", "2i", 0.0621, 0.7585, 0.9774], ["H", "2i", 0.1081, 0.3226, 0.2376], ["H", "2i", 0.1118, 0.0645, 0.2463], ["H", "2i", 0.1085, 0.3236, 0.0767], ["H", "2i", 0.1129, 0.0607, 0.0781], ["H", "2i", 0.1158, 0.053, 0.8321], ["H", "2i", 0.1414, 0.44, 0.8178], ["H", "2i", 0.204, 0.7193, 0.4482], ["H", "2i", 0.3059, 0.2032, 0.3381], ["H", "2i", 0.2798, 0.9109, 0.7339], ["H", "2i", 0.3024, 0.5184, 0.8813], ["H", "2i", 0.335, 0.2207, 0.6437], ["H", "2i", 0.3289, 0.823, 0.9479], ["H", "2i", 0.3398, 0.1721, 0.9189], ["H", "2i", 0.3367, 0.5215, 0.7503], ["H", "2i", 0.41, 0.7976, 0.2086], ["H", "2i", 0.4904, 0.1992, 0.4697], ["H", "2i", 0.4307, 0.988, 0.079], ["H", "2i", 0.4951, 0.7376, 0.8415], ["O", "2i", 0.257, 0.7071, 0.6186], ["O", "2i", 0.4851, 0.8917, 0.2171], ["N", "2i", 0.1069, 0.7531, 0.8217], ["Br", "2i", 0.2329, 0.6366, 0.1354]], "relaxed_in": "r²SCAN+rVV10", "starting_structure": "a measured one from the Crystallography Open Database"}, "ground_state": {"method": "r²SCAN+rVV10", "program": "dft", "energy_above_hull_meV_per_atom": 165, "magnetic_order": "none"}, "notes_on_the_results": {"notes": ["By Löwdin's projections, Br's p orbital along the axis of Vzz holds 1.87 electrons, and the two across it 1.92 each on average. These counts move charge from anions to cations, so they compare only between sites with like neighbours, and to about 0.03 electron. In our tests an imbalance of under 0.2 electron followed the gradient poorly.", "Where the asymmetry is near 1, Vzz's sign and axis say little.", "The remaining notes are on the crystal's structure and ground state.", "Its volume ends 7% smaller than in the measured structure from which it began. The calculation leaves out thermal and zero-point expansion."]}, "run_times": {"this_property": ["r²SCAN+rVV10 single point with electric field gradients (74 atoms, 72 k-points): 32 s on 16 vCPUs (AMD EPYC).", "r²SCAN+rVV10 single point (74 atoms, 72 k-points): 33 s on 16 vCPUs (AMD EPYC).", "Together these used 17 vCPU-minutes."]}}